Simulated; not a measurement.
{"formula": "Sc2Pt2Ga3Si", "space_group": "Cm", "property": "Bader charges", "method": {"name": "r²SCAN, with Bader's analysis of the density", "program": "our DFT code", "known_error": "In our tests on over 100 crystals, our DFT code's and VASP's mean charges of an element differed by 0.01 e in the median, and by about 0.3 e at most, in perchlorates, where our DFT code's match a calculation with all the electrons."}, "notes": ["A Bader charge is not an oxidation state: in a salt it's usually smaller, and in an alloy it also counts how the atoms share the space.", "Our own script averages the atoms' charges, and gives any maximum of the density on a bond between two like atoms of a non-metal or metalloid to those atoms.", "Electrons between the atoms, as in an electride, count as an atom's unless the density has a maximum there.", "The values leave out spin–orbit coupling."], "structure": {"cell": {"a": 9.737, "b": 4.203, "c": 6.452, "beta": 90.67}, "sites": [["Sc", "2a", 0, 0, 0], ["Sc", "2a", 0.1664, 0, 0.5074], ["Pt", "2a", 0.2835, 0, 0.9856], ["Pt", "2a", 0.877, 0, 0.5093], ["Ga", "2a", 0.4512, 0, 0.2966], ["Ga", "2a", 0.467, 0, 0.702], ["Ga", "2a", 0.7089, 0, 0.2033], ["Si", "2a", 0.7186, 0, 0.8016]], "relaxed_in": "r²SCAN", "starting_structure": "a calculated one from the Open Quantum Materials Database"}, "values": {"mean_charges_e": {"Sc": 1.6, "Pt": -1.79, "Ga": 0.06, "Si": 0.2}, "mean_basin_volumes_Å3": {"Sc": 11.2, "Pt": 23.9, "Ga": 15.7, "Si": 14.9}}, "ground_state": {"method": "r²SCAN", "program": "our DFT code", "energy_above_hull_meV_per_atom": 11, "magnetic_order": "none"}, "run_times": {"this_property": ["Our DFT code, r²SCAN single point with Bader charges (8 atoms, 750 k-points): 26 s on 16 vCPUs (AMD EPYC)."]}}